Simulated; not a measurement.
{"formula": "InCrF4", "space_group": "C2/c", "property": "magnetic ground state among collinear orders", "method": {"name": "r²SCAN+U (U = 1 eV on Cr)", "program": "dft", "known_error": "On oxides and halides with a U in our tests, it told rightly whether a magnet has a net moment or is an antiferromagnet in 158 of 184, missed measured ordered moments by 0.3 μB on average, and gave an order to 10 of 11 that really have none. Its competing phases and elements may have used one too. Put on one zero, their energies agreed within 0.13 meV per atom in nine of ten, but about one magnetic run in fifty ended in another state."}, "notes": ["The moments are spins alone, and a site's is that within a sphere whose radius is about 0.4 of its atom's shortest bond.", "In our tests on five chlorides and bromides, the gap in r²SCAN with a U was up to 1.5 eV too narrow. We have tested no fluoride, whose gap may be several eV too narrow."], "caution": "Some of these results are doubtful; see the notes after them.", "structure": {"cell": {"a": 13.374, "b": 5.002, "c": 5.362, "beta": 107.07}, "sites": [["In", "4e", 0, 0.2323, 0.25], ["Cr", "4c", 0.25, 0.25, 0], ["F", "8f", 0.1119, 0.3842, 0.9264], ["F", "8f", 0.2099, 0.05, 0.6774]], "relaxed_in": "r²SCAN+U (U = 1 eV on Cr)", "starting_structure": "a calculated one from the Alexandria database"}, "values": {"magnetic_order": "antiferromagnetic", "kind_of_order_is_decided_in_this_method": true, "net_moment_μB_per_formula_unit": 0.0, "site_moments_μB": {"Cr": [2.39, -2.39]}, "list_of_orders": [{"order": "spins opposed in all of the Cr–Cr pairs at 3.66 Å, none at 6.44 Å and all at 7.15 Å", "energy_meV_per_magnetic_atom": -3.7}, {"order": "the ground state's order (spins opposed in all of the Cr–Cr pairs at 3.66 Å, all at 6.44 Å and none at 7.15 Å)", "energy_meV_per_magnetic_atom": -3.6}, {"order": "spins opposed in half of the Cr–Cr pairs at 3.66 Å, none at 6.44 Å and half at 7.15 Å", "energy_meV_per_magnetic_atom": -1.9}, {"order": "spins opposed in half of the Cr–Cr pairs at 3.66 Å, all at 6.44 Å and half at 7.15 Å", "energy_meV_per_magnetic_atom": -1.7}, {"order": "parallel spins", "energy_meV_per_magnetic_atom": 0}]}, "ground_state": {"method": "r²SCAN+U", "program": "dft", "energy_above_hull_meV_per_atom": 0}, "notes_on_the_results": {"notes": ["By their coarse meshes of k-points, the list's energies can be several meV off.", "Spins are opposed in all of the Cr–Cr pairs at 3.67 Å and in none at 5.00 Å. The spins form alternating (001) layers, 2.6 Å apart. The pairs that F bridges at over 140° are Cr–F–Cr at 3.67 Å (143°), all opposed.", "This is the lowest state found from ten collinear starts. The list's distances and energies, per Cr, are from rougher runs with fewer k-points, on the structure relaxed from parallel spins. With the two compared states relaxed and with the full k-points, this state lies 4.3 meV per Cr below parallel spins. The order that is lowest in the list has no final run to set against this one, so the pattern of the opposed spins is in doubt. The list leaves out further states, from −1.5 up."]}}